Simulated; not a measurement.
{"formula": "Na3NiSc2O6", "space_group": "C2/m", "property": "effective masses", "method": {"name": "r²SCAN+U without spin–orbit coupling or phonons, as the bare bands' conductivity masses, averaged over each edge's carriers at 300 K", "program": "The DFT code and BoltzTraP2 26.3.1"}, "notes": ["A carrier's mass is the harmonic mean over directions.", "The distance to the next band is the least at one k-point, among the states within 0.1 eV of the edge.", "The masses are averaged over magnetic domains.", "The moments are held in their order, which a real crystal may have lost at 300 K. Another order, even of nearly the same energy, can halve or double a heavy mass.", "Values are capped at 50 mₑ. A heavier mass is only rough, and the interpolation's noise can make it far too light.", "These masses can depend strongly on the U, and with the same U two codes differed by a quarter in one of our tests. Real carriers in such a crystal may hop as small polarons, which are left out.", "The remaining notes are on the crystal's structure and ground state.", "In our tests on oxides, the gap in r²SCAN with a U missed measured ones by 0.5 eV on average, and was about as often too wide as too narrow.", "r²SCAN+U can choose the wrong magnetic order, or give one to a crystal that really has none."], "caution": "Some of these results are doubtful; see the notes after them.", "values": {"electron_mass_mₑ": 22, "electron_masses_by_direction_mₑ": {"along b": 16, "normal to the ab plane": 18, "along a": "over 50"}, "electron_density_of_states_mass_mₑ": 15, "effective_density_of_conduction_states_at_300_K_per_cm3": 1.4e+21, "distance_to_the_next_conduction_band_of_its_spin_eV": 1.73, "hole_mass_mₑ": 12, "hole_masses_by_direction_mₑ": {"at 3° from a": 6.0, "along b": 19, "at 3° from the normal to the ab plane": 25}, "hole_density_of_states_mass_mₑ": 15, "effective_density_of_valence_states_at_300_K_per_cm3": 1.5e+21, "distance_to_the_next_valence_band_of_its_spin_eV": 0.51}, "structure": {"cell": {"a": 5.297, "b": 9.313, "c": 5.638, "beta": 107.53}, "sites": [["Na", "2a", 0, 0, 0], ["Na", "4g", 0, 0.337, 0], ["Ni", "2d", 0, 0.5, 0.5], ["Sc", "4h", 0, 0.1698, 0.5], ["O", "4i", 0.2553, 0, 0.6932], ["O", "8j", 0.2353, 0.3357, 0.7096]], "relaxed_in": "r²SCAN+U (U = 2.4 eV on Ni)", "starting_structure": "a calculated one from the Alexandria database"}, "ground_state": {"method": "r²SCAN+U", "program": "dft", "energy_above_hull_meV_per_atom": 45, "magnetic_order": "antiferromagnetic", "kind_of_order_is_decided_in_this_method": false}, "notes_on_the_results": {"notes": ["Electrons: 15.8 mₑ along b, 18.0 normal to the ab plane and 55 along a, with a harmonic mean of 22.0. Their density-of-states mass, with all bands and valleys, is 14.9 mₑ. At the edge's own wavevector, the next band of its spin lies 1.78 eV higher. Among the states within 0.1 eV of the edge, that vertical distance falls to about 1.73 eV.", "The gap of these bands, 0.75 eV, is well under HSE06's, 2.14, but HSE06 can overstate the gaps of such compounds, so either may be the nearer.", "The magnetic cell is twice as large as the crystal's primitive cell. That folds the bands, so the next band can be the same one, brought from another wavevector.", "The remaining notes are on the crystal's structure and ground state.", "The magnetic order is undecided, since the lowest states are too close to rank with confidence.", "The gap depends on the order: in r²SCAN+U and on the same k-points, another state, with a net moment of 1.0 μB per formula unit, has a gap that is 0.19 eV narrower."], "on_the_method": {"known_error": "We have no test on magnets or on bands as narrow as its electrons' and holes', whose masses depend strongly on the functional and the U, and whose real carriers often hop as small polarons."}}, "run_times": {"this_property": ["r²SCAN+U single point with band energies, 5 runs (24 atoms, 144 k-points, spin-polarised): from 27 s (bands at 109 k-points) to 95 s (bands at 320 k-points) on 16 vCPUs, summing to 4.1 min.", "BoltzTraP2, band interpolation and Boltzmann transport (24 atoms, 4 bands, 365 irreducible k-points): 5 s on 4 vCPUs (AMD EPYC).", "Together these used 66 vCPU-minutes."]}}